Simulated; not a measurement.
{"formula": "SrAl2(PO4)2F2", "space_group": "P2_12_12_1", "property": "vacancy", "of": {"defect": "F vacancy", "site": ["F", "4a", 0.2145, 0.2632, 0.4614], "charge": 0}, "method": {"name": "r²SCAN supercell, relaxed in a fixed cell", "program": "dft", "known_error": "In 25 pure metals the vacancy's energy was 0.3 eV from the measured one on average and up to 1.1 eV off, and five vacancies other than O's in compounds with a gap were 0.2 to 1.1 eV too low; no alloy or metallic compound was checked, and of magnetic compounds only two oxides, whose O vacancies were 0.3 and 0.9 eV too high."}, "notes": ["It is in a supercell of 120 atoms that repeats every 9.3 Å.", "In the compound the chemical potential of F is at most its element's, and wherever it is lower, the vacancy costs less by as much.", "Only the neutral defect was calculated, though in a crystal with a gap a charged one may cost less.", "An element's sites are numbered in the order in which the structure lists them.", "The remaining notes are on the crystal's structure and ground state.", "The gap in r²SCAN is typically 20 to 30% too narrow, by our tests."], "structure": {"cell": {"a": 4.668, "b": 12.029, "c": 12.206}, "sites": [["Sr", "4a", 0.2473, 0.0042, 0.2633], ["Al", "4a", 0.0054, 0.1439, 0.5021], ["Al", "4a", 0.2475, 0.2499, 0.1067], ["P", "4a", 0.0278, 0.5345, 0.4993], ["P", "4a", 0.2459, 0.2599, 0.7165], ["O", "4a", 0.0118, 0.8058, 0.7188], ["O", "4a", 0.0324, 0.7936, 0.2933], ["O", "4a", 0.092, 0.1055, 0.0948], ["O", "4a", 0.0983, 0.6045, 0.6026], ["O", "4a", 0.1305, 0.6424, 0.1494], ["O", "4a", 0.1506, 0.1618, 0.644], ["O", "4a", 0.2003, 0.9518, 0.9593], ["O", "4a", 0.214, 0.5262, 0.9528], ["F", "4a", 0.0165, 0.2919, 0.9937], ["F", "4a", 0.2145, 0.2632, 0.4614]], "relaxed_in": "r²SCAN", "starting_structure": "a measured one from the Crystallography Open Database"}, "values": {"formation_energy_with_its_atom_put_in_its_element_eV": 7.01, "the_same_with_no_atom_moved_eV": 7.09, "element_as": "F₂ molecules", "change_of_net_moment_muB": 1.0}, "ground_state": {"method": "r²SCAN", "program": "dft", "energy_above_hull_meV_per_atom": 0, "magnetic_order": "none"}, "notes_on_the_results": {"notes": ["Of the sites that DFT relaxed, the cheapest is F2.", "Relaxing moves the nearest atoms: 2 Al by 0.08 Å inwards.", "The crystal's gap in r²SCAN is 6.32 eV, and the vacancy leaves 1.0 electrons in it, about 3.9 eV above the valence band. Its empty levels lie down to about 0.2 eV under the conduction band.", "A learned potential (PET-OMat) gave DFT its first guesses, and found no other low minimum by pushing the atoms around this vacancy. Also relaxed: F1, 0.04 eV higher (its largest move is O's 0.08 Å and its highest filled level lies about 4.1 eV above the valence band)."]}, "run_times": {"this_property": ["The learned potential PET-OMat, relaxations of a supercell with a vacancy (119 atoms, 2 defect positions): 2.4 min on 16 vCPUs (Intel Xeon).", "r²SCAN relaxation in a fixed cell, 5 runs (4 k-points): from 53 s (119 atoms, 7 steps) to 83 s (119 atoms, spin-polarised, 5 steps) on 16 vCPUs (Intel Xeon), summing to 6.0 min.", "r²SCAN single point, 9 runs: from 18 s (119 atoms, 4 k-points, spin-polarised) to 5.4 min (119 atoms, 3×3×3 k-mesh, spin-polarised) on 16 vCPUs, summing to 14 min.", "r²SCAN single point (60 atoms, 8 k-points): 57 s on 4 vCPUs (Intel Xeon).", "Together these used 6.1 vCPU-hours.", "Its runs, timed or not, include those on the perfect crystal, but not any shared ones behind its element's energy."]}}